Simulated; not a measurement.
{"formula": "CuScTiS4", "space_group": "Imma", "property": "optical response and colour of a metal", "method": {"name": "r²SCAN", "program": "dft", "known_error": "In our tests on 21 metals, its reflectance near 633 nm missed the measured one by 4 percentage points in the median, but by 19 to 28 in copper, TiN and AuAl₂, and in an earlier test by 38 in VN."}, "notes": ["The spectrum is that of independent particles, without local fields or spin–orbit coupling. The free electrons' damping isn't calculated, but taken as 0.1 eV. The transitions between bands are smeared by 0.1 eV, and their lifetimes, which would smooth peaks and dips, are left out.", "A reflectance is a flat surface's at normal incidence, and the colour is that of its mirror reflection in daylight. They and ε are means over polarisations. The film is free-standing and has that mean ε, and the sunlight is AM1.5G. The sphere is far smaller than the wavelength, and a value for a range is a mean over photon energy. The dip is the lowest clear local minimum from 390 to 750 nm, and its place is only rough.", "The remaining notes are on the crystal's structure and ground state.", "r²SCAN puts Cu's and Ag's filled d levels too high, so such a compound's gap is typically 0.6 to 1.1 eV too narrow, and can close."], "caution": "Some of these results are doubtful; see the notes after them.", "values": {"unscreened_plasma_energy_of_free_electrons_eV": null, "polarisation_of_plasmon_and_onset": "none, as they are those of the mean ε", "lowest_plasmon_eV": null, "interband_onset_eV": null, "reflectance_percent": {"450 nm": 27, "550 nm": 36, "633 nm": 40, "650 nm": 39}, "permittivity_at_633_nm": {"ε1": 7.4, "ε2": 12}, "dip_in_reflectance": {"wavelength_nm": 420, "reflectance_percent": 24}, "interband_ε2": {"0.5 eV": 5.5, "0.75 eV": 4.5, "1 eV": 5.7, "1.25 eV": 8.5, "1.5 eV": 13, "2 eV": 12, "3 eV": 4.9, "5 eV": 6.4}, "colour_CIELAB": {"L*": 67, "a*": 0, "b*": 13, "C*": 13}, "sunlight_absorbed_by_an_opaque_piece_percent": 63, "daylight_through_a_10_nm_film_percent": 41, "width_of_hyperbolic_range_eV": 0.0, "absorption_of_a_small_sphere_in_water_um2_per_um3": {"400 to 700 nm": 16, "700 to 1350 nm": 3.8}, "mean_interband_ε2_from_800_to_2500_nm": 7.2}, "structure": {"cell": {"a": 7.133, "b": 7.26, "c": 10.209}, "sites": [["Cu", "4e", 0, 0.25, 0.6242], ["Sc", "4a", 0, 0, 0], ["Ti", "4c", 0.25, 0.25, 0.25], ["S", "8h", 0, 0.015, 0.2517], ["S", "8i", 0.2489, 0.25, 0.0122]], "relaxed_in": "r²SCAN", "starting_structure": "a calculated one from the Alexandria database"}, "ground_state": {"method": "r²SCAN", "program": "dft", "energy_above_hull_meV_per_atom": 0, "magnetic_order": "none"}, "notes_on_the_results": {"notes": ["In this method it is a semimetal, whose few free carriers depend on how the Fermi level is smeared. Their plasma energy comes out about 0.4 eV (0.5 along a, 0.3 along b and 0.3 along c), which is too rough to count as a value, and the plasmon gets none either.", "Up to 8 eV, the mean ε₂ of the transitions between bands has local peaks of 13 at 1.6 eV, 9.1 at 3.6 eV and 6.8 at 4.8 eV. It is already over 1 at 0.3 eV, the lowest energy that is looked at, so no onset is given.", "At 633 nm, depending on the polarisation, it reflects 37% along a, 38% along b and 44% along c, a contrast of 6 points by the unrounded values.", "Between 0.5 and 5 eV, a small sphere of it in water absorbs with its most prominent peak at 4.20 eV, where its cross-section for each volume is 38 μm² per μm³ and ε is 1.8 + 6.1i for the polarisation that absorbs most. The sphere's plasmon needs ε₁ near −3.5 and a small ε₂.", "From 6.45 eV to 6.80 eV, ε₁ is negative for one polarisation and positive for another, and that is the widest of several such stretches. But to count as hyperbolic it has to be larger in size than ε₂ in both, and no such range is 0.05 eV wide. Within that stretch it comes nearest at 6.64 eV, where ε is −0.37 + 5.0i along a, 0.99 + 5.8i along b and −0.01 + 5.2i along c."]}, "run_times": {"this_property": ["r²SCAN single point with independent-particle optics (14 atoms, 6×6×6 k-mesh, 97 empty bands): 64 min on 4 vCPUs (AMD EPYC)."]}}